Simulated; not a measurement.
{"material": "amorphous Si₁₅As₆Se₇₉", "family": "selector and phase-change alloys", "design": {"base": "Se", "second": "Si", "second_percent": 15, "third": "As", "third_percent": 6, "fourth": null, "fourth_percent": 0}, "nominal_atomic_percent": {"As": 6.0, "Se": 79.0, "Si": 15.0}, "method": "One cell of this glass, which learned potentials quenched from the melt and DFT then relaxed. One cell's values scatter about the glass's. The melts were cooled under a load, which was chosen to bring six trial glasses near their measured densities. So fast a quench leaves more disorder than a real glass has, and the composition may really crystallise or unmix. VASP then calculated the cells in r²SCAN+rVV10 at one k-point, without spin. A learned potential proposes how the ions follow a strain or a field, and directions in which it slides are pinned. That can leave one cell's modulus a fifth too high. The moduli are Voigt's averages, an upper bound. Neighbours are counted within 0.4 Å of the sum of their covalent radii but not across four-membered rings, and their means are over the atoms. The mean bond length averages each kind of bond's median. The formation energy is from the elements' crystals and molecules, with no correction. The electrons' responses are plain r²SCAN's. The spectrum is of independent electrons on a finer mesh, with the empty bands raised by HSE06's shift. Tauc's line is fitted where α is 100,000 to 400,000 per cm. The index is at 1550 nm, from that spectrum alone. The index leaves out the defects' absorption, below the Tauc gap or under 0.25 eV in r²SCAN. A nearly gapless cell's index can be a fifth from the others'.", "check_against_measurements": {"summary": "Against measurements on chalcogenide films and glasses, this method's mean error, and its root-mean-square error in a change, were: density 3% low and 4% (32 cases, and 1 with no value); Young's modulus 14% low and 20% (32 cases); index 7% high and 11% (18 cases); dielectric constant κ 4% high and 24% (8 cases, and 2 with no value); Tauc gap 22% low and 29% (27 cases). Over amorphous materials of all sorts, they were 1% high and 2% for 50 bond lengths, and 1% high and 13% for 53 coordination numbers. Between like materials the Tauc gap did no better than predicting no change. There were too few cases to judge dielectric constant κ. No formation energy or thermal conductivity was compared.", "properties": {"density": {"bar": "met", "least_change_taken_as_resolved": "10%"}, "Young's modulus": {"bar": "missed, with an error in a change of 20%, against a bar of 13% and 44% for predicting no change", "least_change_taken_as_resolved": "22%"}, "refractive index": {"bar": "missed, with an error in a change of 11%, against a bar of 3.5% and 22% for predicting no change", "least_change_taken_as_resolved": "13%"}, "mean bond length": {"bar": "missed, with an error in a change of 2.7% among films, against a bar of 2% and 22% for predicting no change", "least_change_taken_as_resolved": "4%"}, "mean coordination number": {"bar": "missed, with an error in a change of 13% (15% among films), against a bar of 10% and 69% for predicting no change", "least_change_taken_as_resolved": "17%"}}, "failed": {"Tauc gap, between like materials": "an error in a change of 29%, against a bar of 9% and 24% for predicting no change"}}, "atoms_in_the_cell": {"As": 6, "Se": 79, "Si": 15}, "density_g_per_cm3": 3.807, "youngs_modulus_gpa": 12.014, "mean_coordination": 2.36, "mean_bond_length_angstrom": 2.34, "formation_energy_ev_per_atom": -0.15, "static_dielectric_constant": 7.22, "refractive_index": 2.432, "tauc_gap_ev": 1.689, "bulk_modulus_gpa": 10.522, "shear_modulus_gpa": 4.586, "electronic_dielectric_constant": 6.034, "hse06_gap_between_levels_at_gamma_ev": 0.968, "failures": [], "structure_from_the_learned_potential": {"cubic_cell_side_angstrom": 14.578, "positions_angstrom": {"As": [[10.985, 1.026, 10.021], [9.89, 5.725, 0.419], [8.655, 0.637, 5.119], [9.753, 7.231, 8.292], [14.07, 7.322, 2.664], [8.569, 4.118, 6.954]], "Se": [[14.573, 8.681, 4.648], [14.338, 7.885, 9.822], [4.283, 4.684, 8.151], [6.212, 9.33, 8.056], [11.849, 1.287, 2.632], [12.556, 9.641, 0.502], [9.632, 9.18, 6.858], [2.978, 3.233, 2.3], [10.135, 12.502, 2.891], [6.171, 6.447, 12.374], [7.481, 2.935, 13.425], [5.923, 12.995, 8.86], [3.781, 12.168, 13.855], [13.153, 13.215, 4.95], [6.647, 2.076, 8.904], [12.5, 13.039, 0.235], [6.235, 13.487, 11.12], [13.661, 4.067, 10.379], [13.175, 7.195, 7.798], [1.76, 12.508, 6.338], [9.991, 3.279, 9.963], [0.419, 12.332, 12.556], [10.823, 0.602, 13.408], [12.043, 12.738, 10.651], [9.071, 7.912, 14.193], [13.083, 4.224, 14.495], [11.486, 11.017, 9.161], [7.961, 0.905, 2.755], [6.479, 14.408, 5.805], [11.434, 9.098, 10.538], [13.985, 11.326, 1.214], [7.629, 6.135, 7.943], [9.433, 4.278, 13.108], [9.934, 5.414, 5.448], [0.106, 5.096, 3.342], [0.686, 1.328, 4.4], [3.886, 4.01, 13.316], [1.754, 6.775, 9.589], [5.247, 6.919, 4.634], [6.541, 5.619, 1.213], [5.942, 9.424, 10.435], [8.082, 10.694, 7.798], [1.927, 2.13, 9.778], [4.451, 0.45, 11.413], [1.834, 1.064, 13.761], [1.933, 13.154, 2.642], [9.423, 14.296, 8.009], [11.884, 6.117, 13.677], [6.353, 8.982, 4.635], [11.704, 7.002, 2.959], [13.266, 0.965, 8.113], [6.721, 3.644, 5.435], [13.39, 0.421, 1.049], [11.972, 2.351, 5.968], [0.754, 4.808, 14.139], [3.005, 11.809, 9.955], [14.332, 13.109, 10.393], [3.116, 7.469, 3.856], [11.285, 9.27, 2.464], [9.303, 0.201, 11.645], [2.823, 7.013, 1.543], [8.882, 10.941, 0.014], [3.699, 11.709, 5.254], [8.273, 13.247, 14.424], [2.685, 9.147, 12.208], [9.751, 13.047, 5.168], [10.838, 3.737, 4.104], [0.281, 6.977, 6.235], [3.695, 1.68, 6.443], [6.329, 12.041, 2.587], [5.599, 9.213, 0.267], [3.037, 8.387, 8.401], [2.689, 11.0, 3.274], [12.431, 1.623, 12.022], [9.284, 8.178, 10.439], [11.737, 4.589, 9.101], [0.688, 3.895, 6.983], [5.039, 0.78, 0.56], [8.121, 8.797, 3.068]], "Si": [[5.433, 2.946, 7.172], [3.753, 14.409, 13.488], [7.233, 10.244, 1.506], [2.451, 11.428, 12.119], [6.033, 4.645, 13.772], [1.668, 5.032, 1.695], [3.417, 2.353, 0.25], [8.172, 13.346, 2.125], [3.687, 9.638, 10.211], [14.523, 2.677, 8.777], [7.227, 0.062, 7.937], [0.791, 13.639, 4.574], [6.845, 7.367, 14.344], [2.639, 3.138, 7.856], [13.026, 0.894, 4.556]]}}, "structure_relaxed_by_dft": {"cubic_cell_side_angstrom": 14.582, "positions_angstrom": {"As": [[10.899, 0.789, 9.669], [9.868, 5.649, 0.405], [8.683, 0.776, 4.918], [9.685, 7.021, 8.355], [14.046, 7.451, 2.676], [8.452, 4.083, 6.831]], "Se": [[0.124, 8.664, 4.689], [14.426, 7.689, 9.855], [4.234, 4.394, 8.569], [6.184, 9.416, 7.78], [12.018, 1.504, 2.58], [12.437, 9.916, 0.694], [9.655, 8.935, 6.821], [2.815, 3.179, 2.288], [10.215, 12.706, 2.667], [6.049, 6.603, 12.511], [7.387, 3.043, 13.215], [6.097, 12.949, 8.87], [3.906, 12.119, 13.796], [13.086, 13.316, 4.901], [6.83, 2.023, 8.924], [12.91, 13.297, 0.302], [6.45, 13.511, 11.118], [13.541, 3.848, 10.624], [13.049, 7.298, 7.818], [1.555, 12.349, 6.326], [10.05, 3.067, 9.887], [0.566, 12.319, 12.688], [10.994, 1.098, 13.084], [11.921, 12.433, 10.848], [9.079, 7.896, 14.345], [13.05, 4.175, 14.396], [11.667, 10.649, 9.354], [7.99, 1.027, 2.622], [6.594, 14.403, 5.785], [11.424, 8.732, 10.715], [14.02, 11.446, 1.429], [7.529, 6.039, 7.939], [9.344, 4.417, 12.967], [9.703, 5.471, 5.318], [14.573, 5.144, 3.214], [0.711, 1.38, 4.635], [3.845, 4.004, 13.358], [1.877, 6.917, 9.176], [5.317, 7.058, 4.561], [6.576, 5.544, 1.264], [5.857, 9.321, 10.166], [8.25, 10.55, 7.753], [1.771, 1.696, 9.947], [4.715, 0.502, 11.496], [1.9, 0.977, 13.717], [1.961, 13.243, 2.716], [9.563, 14.162, 7.918], [11.87, 6.119, 13.683], [6.22, 9.223, 4.577], [11.683, 7.159, 3.03], [13.14, 0.89, 8.074], [6.437, 3.669, 5.517], [13.72, 0.687, 1.148], [11.917, 2.492, 5.951], [0.71, 4.744, 14.049], [3.067, 12.017, 9.915], [14.172, 13.078, 10.67], [3.151, 7.44, 3.78], [11.261, 9.478, 2.717], [9.223, 0.518, 11.628], [2.823, 6.964, 1.447], [8.832, 10.959, 14.542], [3.549, 11.556, 5.326], [8.28, 13.278, 14.272], [2.745, 9.167, 11.974], [9.767, 13.172, 4.918], [10.869, 3.847, 4.076], [14.563, 6.817, 6.183], [3.673, 1.457, 6.709], [6.346, 12.2, 2.559], [5.596, 9.182, 0.556], [2.81, 8.791, 8.066], [2.661, 11.033, 3.227], [12.84, 1.295, 11.804], [9.204, 8.026, 10.48], [11.782, 4.51, 9.186], [0.692, 3.834, 7.347], [5.024, 0.763, 0.654], [8.225, 9.103, 3.298]], "Si": [[5.379, 2.82, 7.335], [3.862, 14.374, 13.501], [7.281, 10.346, 1.592], [2.564, 11.449, 12.039], [5.981, 4.714, 13.782], [1.607, 5.03, 1.618], [3.399, 2.32, 0.267], [8.182, 13.442, 1.967], [3.65, 9.784, 9.965], [14.437, 2.474, 8.969], [7.335, 0.028, 7.916], [0.748, 13.674, 4.632], [6.845, 7.385, 14.504], [2.595, 2.869, 8.156], [13.032, 1.024, 4.579]]}}, "run_times": ["melt and quench on a learned NEP in LAMMPS, and an anneal on PET-MAD-S 1.6, 6 runs (100 atoms): 719 to 793 s each on 4 vCPUs (Intel Xeon).", "r²SCAN+rVV10 relaxation in VASP, 6 runs (100 atoms): 263 to 2,231 s each on 16 vCPUs (AMD EPYC, Intel Xeon).", "r²SCAN response to a field in VASP, 4 runs (100 atoms): 1,042 to 1,936 s each on 16 vCPUs (AMD EPYC, Intel Xeon).", "r²SCAN+rVV10 force constants in VASP, 4 runs (100 atoms): 418 to 808 s each on 16 vCPUs (AMD EPYC, Intel Xeon).", "r²SCAN+rVV10 elastic constants in VASP, with no result: 861 s on 16 vCPUs (AMD EPYC).", "HSE06 levels in VASP, 4 runs (100 atoms): 136 to 223 s each on 16 vCPUs (AMD EPYC, Intel Xeon).", "r²SCAN optical spectrum in VASP, 4 runs (100 atoms): 430 to 713 s each on 16 vCPUs (AMD EPYC, Intel Xeon).", "r²SCAN+rVV10 elastic constants in VASP, 5 runs (100 atoms): 659 to 1,114 s each on 16 vCPUs (AMD EPYC, Intel Xeon)."]}